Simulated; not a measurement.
{"formula": "NaNi(SO4)F", "space_group": "C2/c", "property": "lattice thermal conductivity", "of": {"temperature_K": 600}, "method": {"name": "the phonons' Boltzmann equation with three-phonon, four-phonon and isotope scattering but none by spins, and wave-like tunnelling between branches, on forces from r²SCAN+U", "program": "The DFT code, phono3py 4.13 and FourPhonon 1.3, with our own scripts for the force constants", "known_error": "In our tests near 300 K, some in PBEsol, crystals that were too anharmonic for this method or had imaginary modes came out at 0.3 to 4 times the measured value."}, "notes": ["The crystal is taken as perfectly ordered, and any mixing of its elements on one kind of site, as in a solid solution, would usually lower the conductivity, and greatly if their masses differ widely.", "The forces are those of the antiferromagnetic state that was calculated, at 0 K. Heat that the spins carry is left out, and so is their scattering of phonons. That scattering would lower the lattice's part, above all where the spins are disordered. In our test at 300 K, MnF₂, MnO and MnTe, and NiO and Fe₂O₃ with a U, came out at 0.7 to 1.4 times their measured conductivities, but Cr₂O₃ at 3.4 times.", "Wavevectors q are in the reciprocal axes of the conventional cell. After ≡ comes the shortest equivalent one.", "The remaining notes are on the crystal's structure and ground state.", "In our tests on oxides of divalent Mn or Ni, the gap in r²SCAN with a U was mostly too narrow, by up to 1.8 eV.", "r²SCAN+U can choose the wrong magnetic order, or give one to a crystal that really has none."], "caution": "Some of these results are doubtful; see the notes after them.", "structure": {"cell": {"a": 6.593, "b": 8.536, "c": 7.094, "beta": 114.74}, "sites": [["Na", "4e", 0, 0.3365, 0.25], ["Ni", "4a", 0, 0, 0], ["S", "4e", 0, 0.6824, 0.25], ["O", "8f", 0.1068, 0.2186, 0.6447], ["O", "8f", 0.1682, 0.4206, 0.906], ["F", "4e", 0, 0.0864, 0.25]], "relaxed_in": "r²SCAN+U (U = 2.4 eV on Ni)", "starting_structure": "a calculated one from the Materials Cloud three-dimensional crystals database, as copied in the data set Massive Atomic Diversity"}, "values": {"conductivity_W_per_m_K": null}, "ground_state": {"method": "r²SCAN+U", "program": "dft", "energy_above_hull_meV_per_atom": 0, "magnetic_order": "antiferromagnetic"}, "notes_on_the_results": {"notes": ["The conductivity isn't settled, since at 600 K the calculated widths of its phonons are on average 23.0% of their frequencies, counting none as over 100%, and we trust this perturbation theory only up to 8%. Without four-phonon scattering, whose calculated rates are unsure once they are so high, the mean width would be 9.8%. The fitted force constants give no imaginary phonon.", "The solution itself came to 0.90 W/(m K), as a mean over directions. That and the figures below may be far off, and count as no values. In our tests, crystals that were too anharmonic mostly came out at 0.4 to 0.9 times their measured conductivities, but CuI at 4 times. The force constants were fitted to the forces in 46 randomly displaced supercells, with Born charges found by perturbation theory with PBEsol+U, on the crystal as relaxed in that, with a U of 6.2 eV on Ni.", "By direction, the solution came to 0.80 W/(m K) along a, 0.98 along b and 0.88 along c, and its principal values are 0.80, 0.92 and 0.98. The lowest lies 7° from a.", "The heat capacity is 3.23 MJ/(m³ K). In displacements as large as classical thermal motion's, the cubic forces are 19% of the harmonic ones. The strongest bonds set that figure, which says little of a loosely held atom. Over all the modes, most of which carry little heat, the phonons' widths are on average 23.0% of their frequencies, and would be 9.8% without four-phonon scattering. Four-phonon collisions make 43% of the scattering of those that carry the heat.", "Half of the heat is carried by phonons below 130 cm⁻¹, and nine tenths below 588, in a spectrum that reaches 1190 and whose widest gap runs from 634 to 981. Half is carried by free paths of over 0.42 nm, in modes that hold 5.6% of the heat capacity. Half is carried by phonons that are faster than 1.9 km/s, and half by those that live longer than 0.24 ps. These medians follow whichever modes still carry the heat, so more scattering can raise them.", "By frequency, in steps of 200 cm⁻¹ from zero, the shares of the heat are 66, 14, 13, 2, 0 and 5%. By branch, counted from the lowest at each wavevector, the first 6 carry 2, 5, 8, 12, 16 and 4%, and the other 42 together 52%.", "These are the 8 modes with the largest shares of the heat on this mesh of 490 wavevectors, each with its number of equivalent wavevectors, its frequency, speed and lifetime, and their joint share: branch 2 at q = (0, 0, 1/7), ×2, 25 cm⁻¹, 3.6 km/s, 3.9 ps, 3.4%; branch 5 at q = (1/7, 0, 0), ×2, 49 cm⁻¹, 6.0 km/s, 0.86 ps, 2.2%; branch 5 at q = (0, 1/5, 1/7), ×4, 64 cm⁻¹, 5.6 km/s, 0.38 ps, 1.4%; branch 1 at q = (0, 0, 1/7), ×2, 19 cm⁻¹, 2.8 km/s, 2.8 ps, 1.4%; branch 4 at q = (1/7, 0, −1/7), ×2, 44 cm⁻¹, 5.0 km/s, 0.78 ps, 1.4%; branch 5 at q = (0, 1/5, 0), ×2, 56 cm⁻¹, 7.0 km/s, 0.35 ps, 1.3%; branch 5 at q = (1/7, 0, 1/7), ×2, 75 cm⁻¹, 5.4 km/s, 0.85 ps, 1.3%; branch 4 at q = (1/7, 1/5, 0), ×4, 45 cm⁻¹, 3.9 km/s, 0.61 ps, 1.1%. The modes nearest Γ also stand for the longer waves that the mesh misses, so their shares, and those of the lowest frequencies, depend on the mesh. The four-phonon rates are sampled at random, so the lifetime and share of a mode that is scattered mostly that way can be far off.", "It would be 37% higher without four-phonon scattering, the same with one isotope of each element, and the same by relaxation times. Tunnelling between modes gives 73% of it, or 0.66 W/(m K), which is left out of the shares of the heat above. In grains of 100 nm, whose walls scatter every phonon, it is 0.90 W/(m K), or 100% as much. That includes 0.66 W/(m K) of tunnelling, which was calculated again with the walls' scattering added to the modes' widths. Of the heat in those grains, tunnelling aside, half is carried below 133 cm⁻¹ and nine tenths below 589, and the lowest three branches carry 15%. With tunnelling, the conductivity within such a grain is 0.80 W/(m K) along a, 0.98 along b and 0.88 along c. Tunnelling isn't calculated again for the mean values without four-phonon scattering and with one isotope of each element, but is held at 0.66 W/(m K).", "By the fitted force constants, the lowest optical mode at Γ is 24 cm⁻¹, moving the atoms mostly along c, with 86% of its kinetic energy on Na; and the lowest mode of the waves that double the cell, at the zone-boundary point q = (1, 0, 0) ≡ (0, 1, 0), is 26 cm⁻¹, moving the atoms mostly along c, with 90% of its kinetic energy on Na. Under 40 cm⁻¹ the fit can be off by tens of cm⁻¹, and can hide a weak instability. A mode can be low because its atoms are heavy, so these shares needn't show which atom is held most loosely.", "At 600 K its phonons are strongly damped. Heat then also shifts their frequencies, which is left out, and can change the value by a third or more. The widths and the four-phonon share may be too high, and the conductivity too low, since the crystal has stiff bonds, with phonons up to 1190 cm⁻¹, and where such bonds swing, as in a molecular ion, this method can overstate four-phonon scattering.", "In its harmonic spectrum, by frozen waves, a mode at Γ or on the zone's boundary is too soft, beside the calculation's noise, to be sure of its frequency or that it's real."]}, "run_times": {"this_property": ["Drawing of randomly displaced supercells: 3 s on 4 vCPUs (AMD EPYC).", "r²SCAN+U single point, 50 runs (spin-polarised): from 18 s (96 atoms, 4 k-points) to 82 s (160 atoms, 6 k-points) on 16 vCPUs (AMD EPYC), summing to 36 min.", "PBEsol+U single point (32 atoms, 24 k-points, spin-polarised): 16 s on 4 vCPUs (AMD EPYC).", "PBEsol+U single point (32 atoms, 120 k-points, spin-polarised): 15 s on 16 vCPUs (AMD EPYC).", "PBEsol+U relaxation (32 atoms, 24 k-points, spin-polarised, 6 steps): 12 s on 16 vCPUs (AMD EPYC).", "PBEsol+U single point with band energies, 2 runs (32 atoms, 120 k-points, spin-polarised): 22 s (bands at 21 k-points) and 42 s (bands at 78 k-points) on 16 vCPUs (AMD EPYC).", "PBEsol+U DFPT permittivity and Born charges with their ground state (32 atoms, 24 k-points, further k-points of its own for the field's response, spin-polarised): 53 s on 16 vCPUs (AMD EPYC).", "phono3py and FourPhonon, phonon Boltzmann transport with three-phonon scattering and randomly sampled four-phonon processes, after a fit of force constants to given forces (16 atoms, 490 three-phonon q-points): 7.6 min on 16 vCPUs (AMD EPYC).", "Together these used 12 vCPU-hours."]}}